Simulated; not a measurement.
{"title": "Selective deposition: MoO₂Cl₂ [dichlorodioxomolybdenum] on a layer of the inhibitor butanal on bare C54-TiSi₂(001)", "layer": {"each_molecule_binds_by": "butanal → C₄H₇O* + H*", "molecules_in_the_full_cell": 6, "molecules_per_nm2": 3.8, "note": "The layer is taken as given here, whether or not it would form and last at a process's temperature."}, "notation": "A star marks what is bound to the surface, and an inhibitor's group is written as its formula in square brackets.", "series": [{"series": "Selective deposition: MoO₂Cl₂ [dichlorodioxomolybdenum] on a layer of butanal on each surface", "what_changes": "the surface"}, {"series": "Selective deposition: each precursor on a layer of butanal on bare C54-TiSi₂(001)", "what_changes": "the precursor"}, {"series": "Selective deposition: MoO₂Cl₂ [dichlorodioxomolybdenum] on a layer of each inhibitor on bare C54-TiSi₂(001)", "what_changes": "the inhibitor"}], "method": {"slab": "The slab was cut from the bulk crystal, with 4 atomic layers. The lowest 2 are held at the bulk's places. Learned potentials proposed the layer's packing. For this record DFT relaxed all but the 48 held atoms of the slab's 174 (Ti₃₂Si₆₄C₂₄H₄₈O₆), in a periodic cell of 12.55 by 12.62 Å at 98° (1.57 nm²) that is 25 Å high. Those atoms and that height are the full layer's.", "dft": "Plane-wave PAW DFT, with a cutoff of 540 eV (around which the plane waves fade out), a 2×2 mesh of k-points shifted from Γ by 0.5 and 0.5 of a step, Gaussian smearing of 0.2 eV and a dipole correction. Each gas is one molecule in a box, at the same cutoff. Structures were converged on r²SCAN+rVV10's own forces, to 0.05 eV/Å, or at worst 0.1, unless a doubt says otherwise, by our optimiser, in which a learned potential only chooses the next point. Each energy is then a single point with a search for lower electronic states, magnetic ones included. The values in optB88-vdW and rev-vdW-DF2 are such single points on r²SCAN+rVV10's structures, and not those methods' own minima or saddles.", "search": "The structures were proposed by the potential PET-MAD (PET-MAD-S 1.6, learned from r²SCAN without spin), with D3(BJ) added. For binding, the whole precursor was dropped on the layer from up to 32 starts, and the lowest were briefly annealed with the layer. A reaction's own start counts as bound too, unless the potential's way in to it has a hump that would hinder it. A lower start behind such a hump is noted, or listed as a reaction if it binds by over 1.8 eV. Each search's energies count from the lowest, in DFT, of a few forms of the layer alone, among them any lower one that it had itself made. These reactions were searched, unless a note says otherwise: the sort that is fastest on the clean face and up to two others, at the roomiest places that the layer leaves, and the likeliest of a few sorts of attack on the inhibitor. For each, the precursor was lowered into the layer from up to 32 starts, held with its bonds half made, and annealed. The lowest structures were climbed to saddles, or scanned along those bonds. Where the top was low, the precursor was also drawn back out by stages, to look for a higher point on its way in. DFT then converged the best path's top and its products, but didn't follow the path between them. A saddle has a negative curvature in DFT along the reacting bonds, and may have soft unstable motions besides. Where none was reached, the top is a structure that springs held, without the springs' energy, which can lie above or below the true saddle. Where the way in has a top too, the values are for the one whose free energy at 500 K is estimated to be higher, and each rate takes whichever is higher by its own method and temperature. A second learned potential also annealed some of the best structures, and its structure is used where DFT found that clearly lower. A lower pose or path, or another reaction altogether, may exist.", "states": "All of these are r²SCAN+rVV10's, unless a key names another method. An atom's number is its place in the cell, and a bonded neighbour is any atom within about 1.3 times the sum of the covalent radii, which at a saddle can be a mere contact. Energies count from the surface before the step, with any arriving gas far away. The dipole is the whole cell's, and is positive where its positive end is on top. The room above a site is the mean distance to the inhibitors' nearest heavy atom from points 1.5, 3 and 4.5 Å above it, each counted up to 6 Å. Positions are those of the precursor and the atoms that hold it, with the vacuum along +z.", "rates": "Rates are by transition-state theory, from each named method's energies on r²SCAN+rVV10's structures, with a value for each temperature. The spread is the range of the methods' logarithms. rev-vdW-DF2 and optB88-vdW are close kin, so their agreement shows little. Gases are ideal, with their translation, rigid rotation, symmetry number and spin. Vibrations from the clean face are r²SCAN+rVV10's harmonic ones for the same sort of state without the inhibitor, so they leave out any entropy that crowding takes. Estimated vibrations come from a rule of ours, which turns a gas's rigid motions into soft vibrations and is fitted to calculated ones, so their prefactors are only typical ones. On 919 calculated states, most of them outside that fit, it misses the free energy's thermal part by 12% on average (about 13-fold in a rate at 280 °C), and by far more with bulky ligands, so it's shifted to match a like calculated state where there is one. Every site is taken to cover 0.2 nm², to match the calculated one, to ignore its neighbours and to trap each molecule that strikes it while it's empty. Desorption follows from that by detailed balance. “At once” marks a constant over kT/h, about 10¹³ s⁻¹, where this theory fails and no spread is given. A reaction's rate is how fast an unreacted site is converted for good, if that were its only reaction. A product can fall back until its by-product leaves, or until a further step uses it up, which is assumed to take a second. Only the time that a site spends unreacted is counted, so a rate can exceed that step's. A reaction with no barrier, whose product lies below the bound molecule, is taken straight from the gas, with no wait as that molecule, so its rate is an upper limit. The rate includes the wait for a molecule, so it can't exceed the collisions, and methods that all reach that limit may still differ on the barrier. Tunnelling, other conformers and a weakly bound molecule's free gliding are left out, so the spread isn't the whole error. These are single steps on an ideal face, and not rates of growth."}, "known_errors": ["This method's transition states missed our check against measurements: r²SCAN+rVV10 put 18 of 19, mostly of small molecules on silicon and metals, lower against the gas than experiments do, and was off by 0.38 eV on average (76% of their mean size, or 3.7 decades in a rate at 250 °C), and rev-vdW-DF2 by 0.30 eV (59%). A second check judged r²SCAN+rVV10's mean errors by pass marks that we fixed beforehand. Its measurements are mostly of small molecules, and its desorptions mostly of weakly bound ones, near 200 K. The 55 free-energy barriers to desorption from metals were 22% off, mostly too high, which passes, but is no better than guessing one value for all (rev-vdW-DF2 was 30% off, mostly too low, and misses). Without Au and Ag r²SCAN+rVV10's error is 32%, which would miss. The 31 on bare oxides and graphite were 18% off, which passes (rev-vdW-DF2 was 29% off, and misses). The 20 prefactors of desorption were 1.5 decades off, mostly too high, which only just passes, but is no better than guessing one value for all. The 16 free-energy barriers to a first reaction on metals were 26% off, mostly too low, which misses (rev-vdW-DF2 was 26% off, mostly too low, and misses). The 14 free-energy barriers to a layer's decomposition on metals were 51% off, mostly too high, which misses, and is no better than guessing one value for all (rev-vdW-DF2 was 50% off, and misses). The worst was four times too high, in a perfect layer that left its fragments no free site, and 3 more layers gave no value. The 10 chances that a precursor reacts at a collision were 4.2 decades off, too high in 8, which misses, and is no better than guessing one value for all (rev-vdW-DF2 was 4.0 decades off, too high in 8, and misses). About half of those references are our estimates from the dose that saturates a face, whereas the calculation is for its best site. The 12 chances that H₂ or CH₄ reacts at a collision with a metal were 1.6 decades off, too high in 12, which passes (rev-vdW-DF2 was 1.0 decades off, too high in 10, and passes). The 43 full layers' densities were 27% off, which misses. On metals the outcome was right for 42 of 43 molecules that react on heating, and 18 of 27 that leave whole, which misses. Another 5 of its slowest cases hadn't ended. No rate was checked for a precursor of Mo, Ru or Hf, on a native oxide, or for any precursor on a layer.", "The layer is one packing in a small periodic cell, on an ideal slab, and a missing molecule repeats in every cell. A real layer has a range of gaps, and boundaries and dirt, and can spread aside to make room. A co-reactant can also change it, as by hydrolysing a silane's remaining ligands. So these numbers don't say whether a real film grows. No barrier in a layer has been checked against a measurement.", "Forty cases on layers were searched again, from another seed and with twice the effort. In r²SCAN+rVV10, 76 bound states moved by 0.06 eV on average (5% of the binding), and three were lower by 0.2 to 0.9 eV. 126 reactions' tops moved by 0.15 eV (13% of their mean distance from the gas's level): 12 were lower by 0.2 to 1.3 eV, and 14 higher by 0.2 to 1.0. So the fastest rate at 250 °C moved over a hundredfold on 17 of 75 faces. Both searches share their potentials and their rules for sites, and can miss the same path.", "Outside the rates, energies are electronic ones, extrapolated to no smearing, with no zero-point, thermal or entropy terms and no spin–orbit coupling. They hold for this slab and coverage, and the slab's size wasn't varied for this case.", "These are calculated steps on ideal slabs, and no forecast of whether or where a film grows, even where the methods agree. A rule that we built on such steps called 22 of 50 published cases of selective deposition rightly (44%), where always saying “no selectivity” gets 25.", "The TiSi₂(001) slab isn't in its lowest form. The values here count from the slab as it was prepared, unless they say otherwise. We didn't test whether a state has taken a lower form."], "on_the_full_layer": {"doubts": ["Some of these results are doubtful; see the notes after them."], "the_layer_alone": {"room_above_the_roomiest_site_Å": 2.8, "work_function_eV": 3.68, "dipole_e_Å": 0.16}, "binding": {"doubts": ["Some of these results are doubtful; see the notes after them."], "value": {"quantity": "adsorption energy of the whole precursor, which is negative where it binds", "eV": {"r²SCAN+rVV10": -2.07, "optB88-vdW": -1.98, "rev-vdW-DF2": -1.82}, "agreement": "The slab's 3 methods with dispersion agree on the sign, and span 0.25 eV, or 12% of r²SCAN+rVV10's value."}, "held_by": "bonding of its O to the face's Ti, bonding of its Mo to the face's Si and bonding of its Cl to the face's Ti", "shortest_distances_Å": {"its Cl to the face's Ti": 2.64, "its Mo to the face's Si": 2.65, "its O to the face's Ti": 1.82}, "height_of_its_Mo_above_the_undisturbed_layer's_highest_heavy_atom_Å": -2.7, "bader_charge_of_the_bound_molecule_e": -1.03, "changes_among_the_surface's_own_bonds": "Si91–H174 formed, and Si85–H174 parted", "notes_on_the_results": {"doubts": ["A proton of the surface has already moved in the bound state, from which no path was searched, so a barrier from it is an upper limit, and a rate that waits on it a lower one.", "The search met a form of the layer that lies 0.37 eV below the one that it was given, and its energies count from that."]}}, "reactions": [{"sort": "scission of its Mo–Cl bond", "equation": "MoO₂Cl₂ → MoO₂Cl* + Cl*", "outcome": "Its products didn't keep their bonds as DFT relaxed them."}, {"sort": "scission of its Mo–O bond", "equation": "MoO₂Cl₂ → MoOCl₂* + O*", "outcome": "The learned potential found no barrier to the change of bonds, and DFT didn't test that.", "doubts": ["Some of these results are doubtful; see the notes after them."], "values": [{"quantity": "reaction energy with all the products on the surface, from the layer and the gas apart", "eV": {"r²SCAN+rVV10": -2.59, "optB88-vdW": -2.32, "rev-vdW-DF2": -2.14}, "agreement": "The slab's 3 methods with dispersion agree on the sign, and span 0.45 eV, or 17% of r²SCAN+rVV10's value."}], "states": [{"state": "the products on the surface", "energy_eV": -2.59, "lengths_Å": {"Mo175–O177": 3.08, "O177–Ti73": 2.06}, "height_of_its_Mo_above_the_undisturbed_layer's_highest_heavy_atom_Å": -3.1, "other_changes_among_the_surface's_own_bonds": "Si95–H109 formed, and Si94–C126 parted", "bonded_neighbours_Å": {"Ti73": "O177 2.06, 8 Si at 2.49 to 2.87", "Mo175": "H122 1.69, O176 1.82, O127 2.19, Cl179 2.41, Cl178 2.49, Si87 2.47, Si93 2.50", "O177": "Si83 1.69, Si93 1.78, Ti73 2.06"}, "bader_charges_e": {"Ti73": 1.31, "Mo175": 1.52, "O177": -1.64}, "work_function_eV": 4.76, "dipole_e_Å": -0.77}], "positions_Å": {"the products on the surface": "Ti73 0.44 2.38 12.27; Ti79 1.48 7.17 12.80; Si83 -0.63 4.77 12.26; Si87 4.18 6.62 12.52; Si93 2.20 4.45 12.40; H122 3.94 6.98 14.23; O127 4.36 3.70 14.43; Mo175 3.13 5.51 14.46; O176 1.59 6.46 14.58; O177 0.64 4.20 13.22; Cl178 1.92 3.90 15.93; Cl179 4.58 5.97 16.33"}, "notes_on_the_results": {"doubts": ["The search moved inhibitors by up to 1.8 Å across the face, and the energies include that. No barrier to those moves was calculated, so the layer may block more than this shows.", "Bonds that the equation doesn't show have changed in the products on the surface (Si83–H109 parted), and its energy includes that."]}}, {"sort": "an attack at the O that anchors the inhibitor, with a ligand going to the face's Si", "equation": "[C₄H₇O]* + MoO₂Cl₂ → Cl* + [C₄H₇O]MoO₂Cl*", "outcome": "Its products didn't keep their bonds as DFT relaxed them."}], "rates": {"celsius": [250, 400, 550], "gas_pressure_Pa": 10, "log10_collisions_with_a_site_per_second": [4.2, 4.2, 4.1], "the_whole_molecule": {"vibrations": "estimated", "entropy_of_adsorption_J_per_mol_K_at_400_C_and_1_bar": -191, "desorption": {"log10_prefactor_per_second_at_400_C": 17.9, "arrhenius_activation_energy_eV_at_400_C": {"r²SCAN+rVV10": 1.9, "rev-vdW-DF2": 1.65, "optB88-vdW": 1.8}, "log10_rate_constant_per_second": {"r²SCAN+rVV10": [-0.4, 3.7, 6.3], "rev-vdW-DF2": [2.0, 5.6, 7.8], "optB88-vdW": [0.5, 4.4, 6.8], "spread": [2.4, 1.9, 1.5]}}, "log10_share_of_sites_taken_if_it_did_not_react": {"r²SCAN+rVV10": [0.0, -0.1, -2.1], "rev-vdW-DF2": [0.0, -1.4, -3.7], "optB88-vdW": [0.0, -0.4, -2.7], "spread": [0.0, 1.3, 1.6]}}, "reactions": [{"equation": "MoO₂Cl₂ → MoOCl₂* + O*", "note": "No barrier was found on the path to its product. By r²SCAN+rVV10 at 550 °C its product mostly falls back, so its rate rests on the assumed further step, and would be higher if that is quicker.", "vibrations": "estimated", "log10_rate_of_first_reaching_its_product_per_site_per_second": {"r²SCAN+rVV10": [4.2, 4.2, 4.1], "rev-vdW-DF2": [4.2, 4.2, 4.1], "optB88-vdW": [4.2, 4.2, 4.1], "spread": [0.0, 0.0, 0.0]}, "log10_rate_per_site_per_second": {"r²SCAN+rVV10": [4.2, 4.1, 1.3], "rev-vdW-DF2": [4.2, 1.4, -1.4], "optB88-vdW": [4.2, 2.7, -0.3], "spread": [0.0, 2.7, 2.7]}}]}, "notes_on_the_results": {"doubts": ["Bonds that the equation doesn't show have changed in the layer alone (Si91–H174 parted), and its energy includes that."]}}, "on_the_layer_with_one_molecule_missing": {"the_layer_alone": {"room_above_the_roomiest_site_Å": 3.1, "work_function_eV": 3.61, "dipole_e_Å": 0.21}, "binding": {"value": {"quantity": "adsorption energy of the whole precursor, which is negative where it binds", "eV": {"r²SCAN+rVV10": -3.37, "optB88-vdW": -3.14, "rev-vdW-DF2": -2.98}, "agreement": "The slab's 3 methods with dispersion agree on the sign, and span 0.39 eV, or 12% of r²SCAN+rVV10's value."}, "held_by": "bonding of its O to the face's Ti, bonding of its Mo to the face's Si, bonding of its Mo to an inhibitor's H and bonding of its Cl to the face's Ti", "shortest_distances_Å": {"its Mo to the face's Si": 2.48, "its O to the face's Ti": 1.83}, "height_of_its_Mo_above_the_undisturbed_layer's_highest_heavy_atom_Å": -2.6, "bader_charge_of_the_bound_molecule_e": -1.57, "changes_among_the_surface's_own_bonds": "Si90–O101 formed"}, "reactions": [{"sort": "scission of its Mo–Cl bond", "equation": "MoO₂Cl₂ → MoO₂Cl* + Cl*", "outcome": "DFT converged a saddle.", "doubts": ["Some of these results are doubtful; see the notes after them."], "values": [{"quantity": "energy of the saddle, from the layer and the gas apart", "eV": {"r²SCAN+rVV10": -2.42, "optB88-vdW": -2.3, "rev-vdW-DF2": -2.15}, "agreement": "The slab's 3 methods with dispersion agree on the sign, and span 0.27 eV, or 11% of r²SCAN+rVV10's value."}, {"quantity": "barrier, from the bound precursor to the saddle", "eV": {"r²SCAN+rVV10": 0.95, "optB88-vdW": 0.84, "rev-vdW-DF2": 0.83}, "agreement": "The slab's 3 methods with dispersion span 0.12 eV, or 13% of r²SCAN+rVV10's value."}, {"quantity": "reaction energy with all the products on the surface, from the layer and the gas apart", "eV": {"r²SCAN+rVV10": -3.97, "optB88-vdW": -3.79, "rev-vdW-DF2": -3.61}, "agreement": "The slab's 3 methods with dispersion agree on the sign, and span 0.36 eV, or 9% of r²SCAN+rVV10's value."}], "states": [{"state": "the reaction's top", "energy_eV": -2.42, "lengths_Å": {"Mo162–Cl166": 2.45, "Mo162–Si84": 2.57, "Cl166–Ti75": 3.32}, "height_of_its_Mo_above_the_undisturbed_layer's_highest_heavy_atom_Å": -2.6, "other_changes_among_the_surface's_own_bonds": "Si90–O101 formed", "bonded_neighbours_Å": {"Ti75": "O164 2.00, C113 2.35, 8 Si at 2.62 to 3.16", "Si84": "H161 1.63, Si59 2.46, Si91 2.61, Si95 2.84, Si96 2.91, Ti52 2.50, Ti76 2.57, Ti75 2.62, Ti80 2.87, Mo162 2.57", "Mo162": "O164 1.83, O163 1.96, Cl165 2.38, Cl166 2.45, Si95 2.48, Si84 2.57", "Cl166": "Mo162 2.45"}, "bader_charges_e": {"Ti75": 1.49, "Si84": 0.03, "Mo162": 1.6, "Cl166": -0.58}, "work_function_eV": 4.68, "dipole_e_Å": -0.71}, {"state": "the products on the surface", "energy_eV": -3.97, "lengths_Å": {"Mo162–Cl166": 6.22, "Mo162–Si84": 2.51, "Cl166–Ti75": 5.4}, "height_of_its_Mo_above_the_undisturbed_layer's_highest_heavy_atom_Å": -2.8, "other_changes_among_the_surface's_own_bonds": "Si90–O101 and Si92–H135 formed", "bonded_neighbours_Å": {"Ti75": "O164 1.85, 8 Si at 2.59 to 3.05", "Si84": "H161 1.70, Si59 2.44, Si91 2.59, Si95 2.86, Si96 2.93, Mo162 2.51, Ti52 2.54, Ti75 2.59, Ti76 2.65, Ti80 2.93", "Mo162": "H161 1.78, O163 1.91, O164 1.93, Cl165 2.35, Si95 2.37, Si84 2.51", "Cl166": "Ti73 2.31"}, "bader_charges_e": {"Ti75": 1.51, "Si84": -0.11, "Mo162": 1.28, "Cl166": -0.63}, "work_function_eV": 4.43, "dipole_e_Å": -0.48}], "positions_Å": {"the reaction's top": "Ti75 9.31 5.53 12.64; Ti80 10.25 10.08 12.76; Si84 8.36 7.95 12.34; Si95 11.18 7.58 12.46; Mo162 9.75 7.70 14.48; O163 9.66 9.66 14.42; O164 8.62 6.27 14.37; Cl165 9.49 7.99 16.83; Cl166 11.36 6.01 15.21"}, "notes_on_the_results": {"doubts": ["Its saddle wasn't followed down to the reactants and the products.", "The search moved inhibitors by up to 2.4 Å across the face, and the energies include that. No barrier to those moves was calculated, so the layer may block more than this shows.", "Bonds that the equation doesn't show have changed in the products on the surface (Si87–H135 parted), and its energy includes that."]}}], "not_searched": ["No further reaction was searched, since in the learned potential the precursor reacts freely with the face itself."], "note_on_the_rates": "The bound precursor hardly leaves at these temperatures, so its metal is taken up however slowly it then reacts.", "rates": {"celsius": [250, 400, 550], "gas_pressure_Pa": 10, "log10_collisions_with_a_site_per_second": [4.2, 4.2, 4.1], "the_whole_molecule": {"vibrations": "estimated", "entropy_of_adsorption_J_per_mol_K_at_400_C_and_1_bar": -191, "desorption": {"log10_prefactor_per_second_at_400_C": 17.9, "arrhenius_activation_energy_eV_at_400_C": {"r²SCAN+rVV10": 3.29, "rev-vdW-DF2": 2.9, "optB88-vdW": 3.06}, "log10_rate_constant_per_second": {"r²SCAN+rVV10": [-13.8, -6.7, -2.3], "rev-vdW-DF2": [-10.1, -3.8, 0.1], "optB88-vdW": [-11.6, -5.0, -0.9], "spread": [3.7, 2.9, 2.4]}}, "log10_share_of_sites_taken_if_it_did_not_react": {"r²SCAN+rVV10": [0.0, 0.0, 0.0], "rev-vdW-DF2": [0.0, 0.0, 0.0], "optB88-vdW": [0.0, 0.0, 0.0], "spread": [0.0, 0.0, 0.0]}}, "reactions": [{"equation": "MoO₂Cl₂ → MoO₂Cl* + Cl*", "note": "By r²SCAN+rVV10 at 550 °C its product mostly falls back, so its rate rests on the assumed further step, and would be higher if that is quicker, as when its parts move apart on the metal or one of them desorbs.", "vibrations": "from the clean face and estimated", "over_its_transition_state_from_the_bound_molecule": {"log10_prefactor_per_second_at_400_C": 13.2, "arrhenius_activation_energy_eV_at_400_C": {"r²SCAN+rVV10": 0.95, "rev-vdW-DF2": 0.83, "optB88-vdW": 0.84}, "log10_rate_constant_per_second": {"r²SCAN+rVV10": [4.1, 6.1, 7.4], "rev-vdW-DF2": [5.3, 7.0, 8.2], "optB88-vdW": [5.2, 7.0, 8.1], "spread": [1.2, 0.9, 0.8]}}, "log10_reverse_rate_constant_per_second": {"r²SCAN+rVV10": [-1.3, 2.0, 4.0], "rev-vdW-DF2": [-0.3, 2.7, 4.6], "optB88-vdW": [-0.6, 2.5, 4.4], "spread": [1.0, 0.7, 0.6]}, "log10_rate_of_first_reaching_its_product_per_site_per_second": {"r²SCAN+rVV10": [3.9, 4.2, 4.1], "rev-vdW-DF2": [4.2, 4.2, 4.1], "optB88-vdW": [4.2, 4.2, 4.1], "spread": [0.3, 0.0, 0.0]}, "log10_rate_per_site_per_second": {"r²SCAN+rVV10": [3.8, 3.9, 3.3], "rev-vdW-DF2": [4.2, 3.9, 3.4], "optB88-vdW": [4.2, 4.0, 3.5], "spread": [0.4, 0.1, 0.2]}}]}}, "notes_on_the_results": {"doubts": ["This four-layer slab takes a slight (2×1) distortion, which is calculated and not a measured one."]}, "run_times": ["annealing of the layer with the learned potential PET-MAD and D3(BJ), 2 runs (161 to 174 atoms): 434 to 641 s each on 16 vCPUs (AMD EPYC, Intel Xeon).", "search for the precursor's poses on the layer with the learned potential PET-MAD and D3(BJ), 2 runs (166 to 179 atoms): 1,088 to 1,109 s each on 16 vCPUs (AMD EPYC).", "search for the precursor's reaction in the layer with the learned potential PET-MAD and D3(BJ), 4 runs (166 to 179 atoms): 1,992 to 4,021 s each on 16 vCPUs (AMD EPYC, Intel Xeon).", "r²SCAN+rVV10 relaxation of a molecule in the DFT code, with the learned potential PET-MAD choosing the steps (5 atoms): 22 s on 8 vCPUs (AMD EPYC).", "r²SCAN+rVV10 single point of a molecule in the DFT code, with a search for lower electronic states (5 atoms): 33 s on 8 vCPUs (AMD EPYC).", "r²SCAN+rVV10 relaxation, with the learned potential PET-MAD choosing the steps, 18 runs (161 to 179 atoms): 72 to 842 s each on 16 vCPUs (AMD EPYC, Intel Xeon).", "anneals by molecular dynamics, and relaxations with a learned potential, and not DFT, 5 runs (166 to 179 atoms): 133 to 215 s each on one shared H100.", "r²SCAN+rVV10 single point, with a search for lower electronic states, 11 runs (161 to 179 atoms): 674 to 3,430 s each on 16 vCPUs (AMD EPYC, Intel Xeon).", "r²SCAN+rVV10 search for a saddle in the DFT code, with the learned potential PET-MAD choosing the steps, 3 runs (166 to 179 atoms): 263 to 1,172 s each on 16 vCPUs (AMD EPYC, Intel Xeon).", "rev-vdW-DF2 single point, with a search for lower electronic states, 10 runs (161 to 179 atoms): 253 to 993 s each on 16 vCPUs (AMD EPYC, Intel Xeon).", "optB88-vdW single point, with a search for lower electronic states, 10 runs (161 to 179 atoms): 320 to 959 s each on 16 vCPUs (AMD EPYC, Intel Xeon).", "rev-vdW-DF2 single point of a molecule in the DFT code, with a search for lower electronic states (5 atoms): 16 s on 8 vCPUs (AMD EPYC).", "optB88-vdW single point of a molecule in the DFT code, with a search for lower electronic states (5 atoms): 15 s on 8 vCPUs (AMD EPYC)."]}